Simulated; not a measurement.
{"formula": "FrPbF3", "space_group": "R3c", "property": "refractive index and optical absorption", "method": {"name": "r²SCAN by independent particles, moved to HSE06's gap, without excitons, local fields, phonons or spin–orbit coupling", "program": "dft", "known_error": "In our tests on 54 crystals with direct gaps over 1.2 eV, it missed the refractive index measured below the gap by 3% on average, while Abbe numbers were about a quarter too high, and absorption near the edge was often only half the measured."}, "notes": ["The onsets share the error of HSE06's gap. In our tests on ten halides of Tl or Pb, HSE06 without spin–orbit coupling missed the measured gap by 0.3 eV on average, either way.", "In our tests on five halides of Tl or Pb, HSE06's gap with the coupling was 0.4 to 1.0 eV narrower than the measured one.", "The remaining notes are on the crystal's structure and ground state.", "Nearly all the compounds of Fr from which the hull is built are copies of like elements' compounds, so a missing competing phase is likelier than usual.", "Without spin–orbit coupling, the gap in r²SCAN of a halide of Tl or Pb is typically about 10% too narrow.", "With spin–orbit coupling a gap in r²SCAN is usually too narrow, so it needn't be nearer the real one than the gap without."], "caution": "Some of these results are doubtful; see the notes after them.", "structure": {"cell": {"a": 6.931, "c": 16.369}, "sites": [["Fr", "6a", 0, 0, 0], ["Pb", "6a", 0, 0, 0.2488], ["F", "18b", 0.0332, 0.4797, 0.005]], "relaxed_in": "r²SCAN", "starting_structure": "a guess, made by putting other elements into another crystal's structure, with its cell estimated from like compounds, by learned potentials and a fit to DFT's volumes"}, "values": {"refractive_index_at_long_wavelengths": 1.72, "electronic_permittivity": 2.97, "refractive_index_at_589_nm": 1.76, "birefringence_at_long_wavelengths": 0.004, "birefringence_at_589_nm": 0.003, "abbe_number": 30, "onset_of_direct_absorption_at_1_per_μm_eV": 4.47, "onset_above_band_gap_eV": 0.01, "onset_of_direct_absorption_at_10_per_μm_eV": 5.1, "direct_absorption_at_589_nm_per_μm": 0, "efficiency_of_an_ideal_solar_cell_0.5_μm_thick_by_direct_absorption_percent": 0.0}, "ground_state": {"method": "r²SCAN", "program": "dft", "energy_above_hull_meV_per_atom": 0, "magnetic_order": "none"}, "notes_on_the_results": {"notes": ["Every transition is moved up by 0.64 eV, which makes the least direct gap 4.47 eV, as in HSE06. That is also its band gap.", "The transition across r²SCAN's least direct gap, at Γ, is allowed: its Kane energy 2|p|²/m is 4.42 eV, as a mean over polarisations (6.6 across c and 0.00 along c). That is summed over the 2 transitions within about 0.03 eV of the lowest.", "The polarisations' onsets lie close together: their spread, from where one reaches 1 per μm to where all do, is 0.07 eV.", "Up to 11 eV, the mean ε₂, smoothed by 0.1 eV, has peaks of 5.0 at 6.3 eV and 2.6 at 8.3 eV.", "Spin–orbit coupling, which is left out, narrows the least direct gap by 1.03 eV, and may move the onsets by as much."]}, "run_times": {"this_property": ["HSE06 single point with band energies (10 atoms, 3×3×3 k-mesh, bands at 1 k-point): 13 s on 16 vCPUs (Intel Xeon).", "r²SCAN single point with independent-particle optics, 2 runs (10 atoms, 4×4×4 k-mesh): 11 s (1 k-point for the optics, 23 empty bands) and 92 s (43 empty bands, k·p interpolation between the k-points) on 4 vCPUs (AMD EPYC).", "Together these used 10 vCPU-minutes."]}}